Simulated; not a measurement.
{"formula": "Ca2LaBiO6", "space_group": "P2_1/c", "property": "refractive index and optical absorption", "method": {"name": "r²SCAN by independent particles, moved to HSE06's gap, without excitons, local fields, phonons or spin–orbit coupling", "program": "dft", "known_error": "In our tests on 54 crystals with direct gaps over 1.2 eV, it missed the refractive index measured below the gap by 3% on average, while Abbe numbers were about a quarter too high, and absorption near the edge was often only half the measured."}, "notes": ["If p, d or f levels of Bi form a band edge, spin–orbit coupling mixes them, which can brighten a weak or forbidden transition, though not one that parity forbids. r²SCAN misplaces the f levels of La, so the transitions from or to them are unreliable.", "The onsets share the error of HSE06's gap. In our tests on 150 semiconductors to which it gave 1 to 4 eV, HSE06 missed the measured gap by 0.3 eV on average, and was up to about 1 eV too narrow in ionic ones.", "Coordinates of k are in the reciprocal axes of the conventional cell.", "The remaining notes are on the crystal's structure and ground state.", "The gap in r²SCAN is typically 20 to 30% too narrow, by our tests."], "structure": {"cell": {"a": 5.772, "b": 6.085, "c": 10.249, "beta": 124.9}, "sites": [["Ca", "4e", 0.2434, 0.0477, 0.7332], ["La", "2a", 0, 0, 0], ["Bi", "2d", 0.5, 0, 0.5], ["O", "4e", 0.1407, 0.0856, 0.2713], ["O", "4e", 0.2406, 0.6715, 0.0457], ["O", "4e", 0.4194, 0.2157, 0.09]], "relaxed_in": "r²SCAN", "starting_structure": "a guess, made by putting other elements into a known structure and scaling its cell"}, "values": {"refractive_index_at_long_wavelengths": 2.0, "electronic_permittivity": 4.0, "refractive_index_at_589_nm": 2.06, "refractive_index_at_589_nm_by_polarisation": {"nearly perpendicular to the ab plane": 2.02, "at 6° from a": 2.07, "along b": 2.08}, "birefringence_at_long_wavelengths": 0.049, "birefringence_at_589_nm": 0.054, "abbe_number": 24, "onset_of_direct_absorption_at_1_per_μm_eV": 4.01, "onset_above_band_gap_eV": 0.43, "onset_of_direct_absorption_at_10_per_μm_eV": 4.27, "direct_absorption_at_589_nm_per_μm": 0, "efficiency_of_an_ideal_solar_cell_0.5_μm_thick_by_direct_absorption_percent": 0.0}, "ground_state": {"method": "r²SCAN", "program": "dft", "energy_above_hull_meV_per_atom": 53, "magnetic_order": "none"}, "notes_on_the_results": {"notes": ["Every transition is moved up by 1.03 eV, which makes the least direct gap 3.94 eV, as in HSE06. The band gap in HSE06 is 3.58 eV, and without phonons nothing is absorbed between the two.", "The transition across r²SCAN's least direct gap, at a point near k = (0, 0.07, 0), is forbidden or nearly so: its Kane energy 2|p|²/m is under 0.01 eV. The first transition at that point whose mean Kane energy is 1 eV or more lies 0.37 eV higher.", "The polarisations' onsets lie close together: their spread, from where one reaches 1 per μm to where all do, is 0.03 eV.", "Up to 11 eV, the mean ε₂, smoothed by 0.1 eV, has peaks of 3.6 at 4.7 eV and 7.0 at 7.7 eV.", "The remaining notes are on the crystal's structure and ground state.", "The crystal lies 53 meV per atom above another structure of this formula, one from our own calculations in space group P2_1."]}, "run_times": {"this_property": ["HSE06 single point with band energies (20 atoms, 36 k-points, bands at 9 k-points): 24 s on 16 vCPUs (AMD EPYC).", "r²SCAN single point with independent-particle optics (20 atoms, 60 k-points, 189 bands, k·p interpolation between the k-points): 2.4 min on 4 vCPUs (AMD EPYC).", "r²SCAN single point with independent-particle optics (20 atoms, 60 k-points, 1 k-point for the optics, 77 empty bands): 32 s on 4 vCPUs (AMD EPYC).", "Together these used 18 vCPU-minutes."]}}